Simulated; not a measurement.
{"formula": "BaLa2In2S7", "space_group": "Pbam", "property": "the gap's shift by zero-point motion and by warming, and its slope", "method": {"name": "the gap with temperature, starting from the crystal as relaxed in r²SCAN", "program": "VASP 6.6.1; our DFT code; the learned potential PET-MAD; the learned potential PET-OMat", "settings": {"functional": "r2SCAN"}, "run_in": "r²SCAN", "in_general": "Second-order perturbation theory (Allen, Heine and Cardona, non-adiabatic) shifts the ground state's band edges by PBEsol's or r²SCAN's harmonic phonons, corrected for long polar waves. Thermal expansion comes from a learned potential, which relaxes the crystal itself, and its effect from the ground state's method. Anharmonicity, spin–orbit coupling and excitons are omitted. PBE's zero-point shifts mostly lie within 25% of measured ones (Miglio and others, 2020), and slopes are usually too gentle. A run that names no functional takes r²SCAN where the tool allows that for the crystal, and otherwise PBEsol. In our tests on 15 crystals, r²SCAN's zero-point shifts were 40% over measured ones at the median. PBEsol's shifts are ABINIT's or Quantum ESPRESSO 7.5's, with our own pseudopotentials. r²SCAN's are VASP's, from displaced supercells. Our scripts join the sums and work out α, the expansion, supercells' force constants and, outside ABINIT, the longest waves."}, "structure": {"cell": {"a": 11.678, "b": 12.505, "c": 4.09}, "sites": [["Ba", "2a", 0, 0, 0], ["La", "4g", 0.1195, 0.3551, 0], ["In", "4h", 0.2087, 0.6212, 0.5], ["S", "2d", 0, 0.5, 0.5], ["S", "4g", 0.1402, 0.7141, 0], ["S", "4h", 0.0861, 0.1944, 0.5], ["S", "4h", 0.2136, 0.9373, 0.5]], "relaxed_in": "r²SCAN", "starting_structure": "a calculated one from the Open Quantum Materials Database"}, "values": {"zero-point_shift_of_the_gap_with_r²SCAN's_phonons_in_meV": null, "shift_of_the_gap_at_300_K_from_the_static_crystal's_with_r²SCAN's_phonons_in_meV": null, "change_of_the_gap_with_temperature_near_300_K_with_r²SCAN's_phonons_in_meV/K": null, "change_of_the_gap_with_temperature_near_300_K_at_a_fixed_lattice_with_r²SCAN's_phonons_in_meV/K": null, "zero-point_shift_of_the_gap_at_a_fixed_lattice_with_r²SCAN's_phonons_in_meV": null, "shift_of_the_gap_at_300_K_at_a_fixed_lattice_with_r²SCAN's_phonons_in_meV": null, "band_gap_at_300_K_with_r²SCAN's_phonons_in_eV": null, "Fröhlich_coupling_α_of_the_more_strongly_coupled_carrier_with_r²SCAN's_phonons": null}, "notes_on_the_results": {"notes": ["The gap with temperature, by the non-adiabatic theory of Allen, Heine and Cardona in VASP, with r²SCAN's electrons and harmonic phonons in the ground state's own cell: no result. Its electrons didn't reach self-consistency in r²SCAN."]}, "run_times": {"this_calculation": ["Our DFT code, r²SCAN single point (24 atoms, 32 k-points): 26 s on 4 vCPUs (Intel Xeon).", "Our DFT code, r²SCAN single point, 7 runs (24 atoms, 84 k-points): 9 to 28 s each on 16 vCPUs, summing to 1.9 min.", "Our DFT code, r²SCAN DFPT permittivity and Born charges with their ground state (24 atoms, 32 k-points, further k-points of its own for the field's response): 4.2 min on 16 vCPUs (Intel Xeon).", "The learned potential PET-MAD, relaxation, and quasi-harmonic phonons in supercells (24-atom unit cell): 4.3 min on 4 vCPUs (Intel Xeon).", "Our DFT code, r²SCAN single point with band energies, 7 runs (24 atoms, 20 k-points, bands at 14 k-points): 7 to 21 s each on 16 vCPUs, summing to 91 s.", "The learned potential PET-OMat, relaxation, and quasi-harmonic phonons in supercells (24-atom unit cell): 3.4 min on 4 vCPUs (Intel Xeon)."]}}